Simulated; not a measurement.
{"formula": "Sc3P2Te", "space_group": "P6_3/mmc", "property": "Bader charges", "method": {"name": "r²SCAN, with Bader's analysis of the density", "program": "our DFT code", "known_error": "In our tests on over 100 crystals, our DFT code's and VASP's mean charges of an element differed by 0.01 e in the median, and by about 0.3 e at most, in perchlorates, where our DFT code's match a calculation with all the electrons."}, "notes": ["A Bader charge is not an oxidation state: in a salt it's usually smaller, and in an alloy it also counts how the atoms share the space.", "Our own script averages the atoms' charges, and gives any maximum of the density on a bond between two like atoms of a non-metal or metalloid to those atoms.", "Electrons between the atoms, as in an electride, count as an atom's unless the density has a maximum there.", "The values leave out spin–orbit coupling."], "structure": {"cell": {"a": 3.865, "c": 19.256}, "sites": [["Sc", "2a", 0, 0, 0], ["Sc", "4f", "1/3", "2/3", 0.1481], ["P", "4f", "1/3", "2/3", 0.5783], ["Te", "2b", 0, 0, 0.25]], "relaxed_in": "r²SCAN", "starting_structure": "a calculated one from the Alexandria database"}, "values": {"mean_charges_e": {"Sc": 1.66, "P": -1.85, "Te": -1.26}, "mean_basin_volumes_Å3": {"Sc": 11.0, "P": 28.1, "Te": 35.2}}, "ground_state": {"method": "r²SCAN", "program": "our DFT code", "energy_above_hull_meV_per_atom": 0, "magnetic_order": "none"}, "run_times": {"this_property": ["Our DFT code, r²SCAN single point with Bader charges (12 atoms, 507 k-points): 29 s on 4 vCPUs (AMD EPYC)."]}}